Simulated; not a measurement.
{"formula": "Zr4IrCu", "space_group": "I422", "property": "Mössbauer parameters", "of": {"nucleus": "193Ir"}, "method": {"name": "r²SCAN", "program": "dft", "known_error": "These runs use's own PAW data, which differ from the ground state's."}, "notes": ["Spin–orbit coupling is left out, which can move the gradients at and beside Ir. In our tests it moved some heavy elements' by next to nothing, and Bi's in Bi₂Se₃ by over half."], "values": {"sites": {"Ir": {"isomer_shift_mm_per_s": 2.46, "quadrupole_splitting_mm_per_s": -1.48, "Vzz_1e21_V_per_m2": -9.59, "asymmetry": 0, "Vzz_axis": "along c (towards a neighbouring Cu)"}}}, "structure": {"cell": {"a": 6.612, "c": 5.344}, "sites": [["Zr", "8j", 0.1629, 0.6629, 0.25], ["Ir", "2a", 0, 0, 0], ["Cu", "2b", 0, 0, 0.5]], "relaxed_in": "r²SCAN", "starting_structure": "a calculated one, made by putting other elements into a structure from the Materials Project or the Crystallography Open Database and relaxing it with the learned potential PET-OMat"}, "ground_state": {"method": "r²SCAN", "program": "dft", "energy_above_hull_meV_per_atom": 20, "magnetic_order": "none"}, "notes_on_the_results": {"notes": ["The parameters are for atoms at rest. Velocities are for the γ ray of 73 keV. The splitting has the sign of eQVzz, for the ground level's tabulated quadrupole moment Q of +751 mb (Stone, IAEA, INDC(NDS)-0833, 2021).", "By Löwdin's projections in the DFT code, Ir's d orbitals hold 8.06 electrons, and dxy + dx²−y² − (dxz + dyz)/2 − dz² is +0.04, with z along the axis of Vzz. These counts move charge from anions to cations, so they compare only between sites with like neighbours, and to about 0.03 electron. A positive imbalance makes Vzz more positive, but uneven p orbitals, which aren't counted, often outweigh it.", "The isomer shift is against Ir metal, from the density at the nucleus by a straight line that is fitted to the measured shifts of 7 sites. So few sites make the known error itself unsure, and five of them are complex ions, which we calculated in salts of our own choice."]}, "run_times": {"this_property": ["r²SCAN single point with electric field gradients (6 atoms, 15×15×15 k-mesh): 33 s on 4 vCPUs (Intel Xeon).", "r²SCAN single point with electric field gradients on a coarser k-mesh as a check (6 atoms, 12×12×12 k-mesh): 75 s on 4 vCPUs (Intel Xeon).", "r²SCAN single point (6 atoms, 9×9×9 k-mesh): 22 s on 4 vCPUs (AMD EPYC).", "Together these used 8.7 vCPU-minutes."]}}